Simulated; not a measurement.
{"formula": "BaFe12O19", "space_group": "P6_3/mmc", "property": "relaxed structure and ground state", "method": {"name": "r²SCAN+U (U = 2.5 eV on Fe)", "program": "dft", "in_general": "The crystal is relaxed with density functional theory in a plane-wave PAW code, using r²SCAN+U, with spin. That is r²SCAN, a meta-GGA functional, with Dudarev's U of 1.4 eV on Ti, 1 eV on V, 1 eV on Cr, 1.7 eV on Mn, 2.5 eV on Fe, 2.3 eV on Co, 2.4 eV on Ni, 2.7 eV on Mo and 3 eV on W. DFT starts from a learned potential's guess (PET-MAD or PET-OMat) where that lies near the starting structure, and from the starting structure too where the guess goes far. A few collinear magnetic orders are tried wherever a moment survives, and the relaxation keeps the starting symmetry unless such an order, or an order of the orbitals, lowers it. All this is at 0 K, for perfectly ordered crystals, without zero-point energy, spin–orbit coupling or long-range dispersion forces. Each U acts on the metal's d orbitals, made orthogonal to its neighbours' orbitals. Shinagawa et al. fitted the values to oxides' enthalpies and cathodes' voltages (2026, arXiv:2611.35542), and we refitted V's and Fe's to measured enthalpies, since theirs act on other orbitals and are too strong on these. With a U the d electrons can settle in several states. So where a magnetic ion's electrons have a choice of orbitals, or a magnet has little or no gap, the DFT code searches for the lowest state within the cell. Where its orbitals have less symmetry than the crystal, the atoms are free to follow. Bonding puts some charge into orbitals that are formally empty, most often under 0.4 of an electron for each orbital and spin, but up to about 0.75 in those that point at the anions around trivalent or tetravalent Mn or Ni. So a d shell's printed occupations add up to more than its ion's count, by about 0.3 for a divalent ion in an oxide, 1 for a trivalent one, 2 for a tetravalent one, and 2 to 4.5 where it is formally empty.", "caveats": ["The reference energies of O₂, F₂, Cl₂ and each metal with a U, and most values of U, were fitted to measured formation enthalpies, which may have included this crystal's.", "Iron's U was chosen here to suit measured enthalpies, one measured voltage and the measured band gap of Fe₂O₃."]}, "structure": {"cell": {"a": 5.912, "c": 23.184}, "sites": [["Ba", "2c", "1/3", "2/3", 0.25], ["Fe", "2a", 0, 0, 0], ["Fe", "2b", 0, 0, 0.25], ["Fe", "4f", "1/3", "2/3", 0.5273], ["Fe", "4f", "1/3", "2/3", 0.6904], ["Fe", "12k", 0.1686, 0.3372, 0.1083], ["O", "4e", 0, 0, 0.1514], ["O", "4f", "1/3", "2/3", 0.0548], ["O", "6h", 0.818, 0.636, 0.25], ["O", "12k", 0.1566, 0.3132, 0.5521], ["O", "12k", 0.4977, -0.0046, 0.1494]], "relaxed_in": "r²SCAN+U (U = 2.5 eV on Fe)", "starting_structure": "a measured one from the Crystallography Open Database", "before_relaxation": {"space_group": "P6_3/mmc", "cell": {"a": 5.865, "c": 23.099}, "sites": [["Ba", "2c", "1/3", "2/3", 0.25], ["Fe", "2a", 0, 0, 0], ["Fe", "2b", 0, 0, 0.25], ["Fe", "4f", "1/3", "2/3", 0.528], ["Fe", "4f", "1/3", "2/3", 0.6897], ["Fe", "12k", 0.1666, 0.3332, 0.1083], ["O", "4e", 0, 0, 0.1519], ["O", "4f", "1/3", "2/3", 0.0555], ["O", "6h", 0.812, 0.624, 0.25], ["O", "12k", 0.159, 0.318, 0.5523], ["O", "12k", 0.5, 0, 0.1493]]}}, "values": {"volume_Å3_per_atom": 10.97, "density_g_per_cm3": 5.26, "formation_energy_eV_per_atom": -1.81, "band_gap_eV": 1.8, "least_direct_gap_eV": 2.19, "magnetic_order": "ferrimagnetic", "net_spin_moment_μB_per_formula_unit": 20.0, "largest_atomic_spin_moment_μB": 3.96}, "measured": ["Measured at an unlisted temperature: a = 5.865 Å and c = 23.099 Å (Collomb et al., Journal of Magnetism and Magnetic Materials, 1986; COD 1008328). The relaxed volume is 2.0% larger. In the measured cell, the relaxed fractional coordinates put every atom within 0.07 Å of its measured place."], "notes_on_the_results": {"notes": ["Relaxed BaFe₁₂O₁₉: space group P6_3/mmc, 64 atoms in the primitive cell, 10.97 Å³ per atom, 5.26 g/cm³", "Neighbours: Ba has 12 O (6 at 2.88 and 6 at 2.96 Å) [BaO₁₂ anticuboctahedron]. Fe1, Fe4 and Fe5 have 6 O at 1.94 to 2.12 Å [FeO₆ octahedron, angles 81 to 99°]. Fe2 has 5 O (3 at 1.86 and 2 at 2.29 Å) [distorted FeO₅ trigonal bipyramid]. Fe3 has 4 O at 1.90 Å [FeO₄ tetrahedron]. O1 has 4 Fe (3 at 1.99 and 1 at 2.29 Å). O2 and O4 have 4 Fe at 1.90 to 2.12 Å. O3 has 3 Fe (1 at 1.86 and 2 at 2.08 Å) and 2 Ba at 2.96 Å. O5 has 3 Fe (2 at 1.94 and 1 at 1.97 Å) and 1 Ba at 2.88 Å. The shortest Fe–Fe distance is 2.77 Å and Ba–Fe 3.41 Å.", "Formation energy: −1.810 eV per atom, from bcc Ba (space group Im-3m), Fe's fitted energy and O₂'s fitted energy.", "Magnetism: ferrimagnetic, with a net moment of 20.00 μB per formula unit (μ₀M = 0.664 T). Spins are parallel out to 3.05 Å, and opposed in all of the Fe1–Fe3 pairs at 3.47 Å and in all of the Fe3–Fe5 pairs at 3.50 Å. The moments within atomic spheres, whose radii are about 0.4 of each atom's shortest bond and so grow with it, are Fe1 3.96, Fe2 3.73, Fe3 −3.75, Fe4 −3.90, Fe5 3.90, O1 0.38, O2 0.09, O4 0.09, O5 0.18 μB.", "This is the lowest state found from 89 collinear starts. On the structure relaxed from parallel spins, rougher runs with fewer k-points give the states these energies in meV per Fe, by the share of pairs that are opposed: this order (none of Fe4–Fe4 at 2.78 Å, none of Fe1–Fe5 at 3.06 Å, all of Fe1–Fe3 at 3.50 Å, all of Fe4–Fe5 at 3.54 Å and all of Fe2–Fe4 at 3.71 Å), −222; all of Fe4–Fe4 at 2.78 Å, none of Fe1–Fe5 at 3.06 Å, all of Fe1–Fe3 at 3.50 Å, all of Fe4–Fe5 at 3.54 Å and half of Fe2–Fe4 at 3.71 Å, −205; none of Fe4–Fe4 at 2.78 Å, none of Fe1–Fe5 at 3.06 Å, all of Fe1–Fe3 at 3.50 Å, all of Fe4–Fe5 at 3.54 Å and none of Fe2–Fe4 at 3.71 Å, −193; parallel, 0. With each relaxed and with the full k-points, this state lies 231 meV per Fe below parallel spins. The list leaves out further states, from −192 up.", "Occupations of the d shells' natural orbitals, out of 1 for each spin, with U = 2.5 eV on Fe: Fe1, majority 1.00 × 3, 0.99 × 2 and minority 0.28 × 2, 0.09 × 3; Fe2, majority 1.00 × 2, 0.99 × 3 and minority 0.24 × 2, 0.18, 0.12 × 2; Fe3, majority 0.99 × 5 and minority 0.21 × 3, 0.13 × 2; Fe4, majority 1.00, 0.99 × 2, 0.98 × 2 and minority 0.26 × 2, 0.10 × 3. Other sites are left out.", "Band gap (r²SCAN+U): 1.80 eV, from the top of the valence bands at Γ in the majority spin to the bottom of the conduction bands at Γ in the other. The least direct gap within one spin is 2.19 eV, at Γ."]}, "run_times": {"this_calculation": ["The learned potential PET-OMat, first guess at the structure, which DFT may not use (64 atoms): 13 s on 4 vCPUs (Intel Xeon).", "r²SCAN+U single point, 93 runs (spin-polarised): from 10 s to 2.2 min (both of those: 64 atoms, 16 k-points, light settings) on 16 vCPUs, summing to 40 min.", "r²SCAN+U single point (64 atoms, 16 k-points, light settings): 31 s on 4 vCPUs (Intel Xeon).", "r²SCAN+U relaxation, 2 runs (64 atoms, 16 k-points, spin-polarised): 25 s (5 steps) and 27 s (6 steps) on 16 vCPUs (AMD EPYC).", "r²SCAN+U single point with band energies, 2 runs (64 atoms, 98 k-points, spin-polarised): 48 s (bands at 3 k-points) and 67 s (bands at 28 k-points) on 16 vCPUs.", "Together these used 11 vCPU-hours."]}}